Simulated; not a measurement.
{"formula": "Pb2Cu3B4O11", "space_group": "P2/c", "property": "orbital make-up of the electronic states", "method": {"name": "r²SCAN+U (U = 3 eV on Cu), with Löwdin's projections of the states", "program": "our DFT code", "known_error": "In our tests on eleven compounds of Cr to Ni, VASP's U, which acts on other orbitals than our DFT code's, gave the d states 1 to 9 points more of the valence edge, in one made the lowest empty state another band's, and moved the d states' centre up by up to 0.4 eV and the anion's p down by up to 0.6 in the five where those were compared, while another choice of orbitals often changes a share by 10 to 60% of itself."}, "notes": ["Our DFT code projects the states on free atoms' orbitals, made orthogonal by Löwdin's method, and our own script averages over energy, so counts and shares are approximate.", "A shell's centre is the mean energy of the middle 80% of its filled states, over all its element's atoms, and its marks are the means around their 10% and 90% points. Its count includes its share of the bonds, so a formally empty shell has one too.", "What a shell has below the lowest energy that is counted, as in the 2s bands of N, O and F, is left out, so its count can be short.", "Energies are from the valence-band top, and states are counted down to −12 eV, or −17 for Pb 6s. A shell may have gaps between its marks, so its centre is a mean and needn't be a level. Weight in a distant band can pull a mark far out, and the centre too.", "The U lowers the filled states of the shell that it acts on and raises the empty ones, so these figures depend on its size.", "The shares of the highest filled and the lowest empty state are means over any states that are degenerate with them. Those within 0.3 eV can differ, since a flatter band nearby can outweigh that state.", "The rest of the states lies in shells that aren't named, such as most elements' outer s, or in no orbital, as between the atoms. Most metals' empty p shells aren't projected on, so their neighbours' counts and shares take in part of that weight.", "These states are calculated without spin–orbit coupling, which would split Pb 6p.", "The remaining notes are on the crystal's structure and ground state.", "In our tests on ten oxides and oxychlorides of divalent Cu, the gap in r²SCAN with a U missed measured ones by 0.4 eV on average, and was from 1.0 too narrow to 0.4 too wide.", "r²SCAN+U can choose the wrong magnetic order, or give one to a crystal that really has none.", "Where Cu is beyond divalent, the gap and the moments can be false: r²SCAN with a U gave both to LaCuO₃, whose films are paramagnetic metals (Wang et al., arXiv:2504.07369, 2025)."], "caution": "The crystal's structure or ground state is in some doubt; see the notes after the results.", "values": {"filled_shells": {"Pb 6s": {"electrons_per_atom": 1.8, "centre_eV": -5.93, "lower_mark_eV": -8.3, "upper_mark_eV": -1.2}, "Pb 6p": {"electrons_per_atom": 1.0, "centre_eV": -3.21, "lower_mark_eV": -6.3, "upper_mark_eV": -1.1}, "Cu 3d": {"electrons_per_atom": 9.2, "centre_eV": -3.52, "lower_mark_eV": -5.8, "upper_mark_eV": -1.6}, "B 2p": {"electrons_per_atom": 1.0, "centre_eV": -5.56, "lower_mark_eV": -8.1, "upper_mark_eV": -2.9}, "O 2p": {"electrons_per_atom": 5.0, "centre_eV": -3.63, "lower_mark_eV": -7.4, "upper_mark_eV": -1.0}}, "shares_within_0.3_eV_of_the_valence_band_top_percent": {"O 2p": 70, "Cu 3d": 21, "Pb 6s": 2, "Pb 6p": 1, "B 2p": 1, "the rest": 4}, "shares_within_0.3_eV_of_the_conduction_band_bottom_percent": {"Cu 3d": 65, "O 2p": 26, "B 2p": 1, "Pb 6p": 1, "the rest": 6}, "shares_of_the_highest_filled_state_percent": {"O 2p": 72, "Cu 3d": 21, "Pb 6s": 3, "Pb 6p": 1, "the rest": 4}, "shares_of_the_lowest_empty_state_percent": {"Cu 3d": 68, "O 2p": 22, "B 2p": 2, "Pb 6p": 1, "the rest": 7}, "other_spins_edge_below_the_valence_band_top_eV": 0.0, "other_spins_edge_above_the_conduction_band_bottom_eV": 0.24, "top_and_bottom_have_opposite_spins": true}, "structure": {"cell": {"a": 6.816, "b": 4.728, "c": 15.494, "beta": 109.05}, "sites": [["Pb", "4g", 0.2073, 0.4209, 0.192], ["Cu", "2a", 0, 0, 0], ["Cu", "4g", 0.2893, 0.476, 0.4406], ["B", "4g", 0.1391, 0.0108, 0.8395], ["B", "4g", 0.4638, 0.0523, 0.5958], ["O", "2e", 0, 0.1121, 0.25], ["O", "4g", 0.0897, 0.1745, 0.4083], ["O", "4g", 0.1003, 0.3019, 0.8489], ["O", "4g", 0.2773, 0.0676, 0.0888], ["O", "4g", 0.355, 0.0553, 0.3415], ["O", "4g", 0.4755, 0.2866, 0.546]], "relaxed_in": "r²SCAN+U (U = 3 eV on Cu)", "starting_structure": "a measured one from the Crystallography Open Database"}, "ground_state": {"method": "r²SCAN+U", "program": "our DFT code", "energy_above_hull_meV_per_atom": 7, "magnetic_order": "ferrimagnetic", "kind_of_order_is_decided_in_this_method": false}, "notes_on_the_results": {"notes": ["The remaining notes are on the crystal's structure and ground state.", "The magnetic order is undecided, since the lowest states are too close to rank with confidence.", "The gap depends on the order: in r²SCAN+U and on the same k-points, another state, with opposed spins and no net moment, has a gap that is 0.19 eV wider.", "The electrons with a U may settle in several states, and this is the lowest that a search found in this cell."]}, "run_times": {"this_property": ["Our DFT code, r²SCAN+U single point with density of states (40 atoms, 72 k-points, 384-point k-mesh for the density of states, spin-polarised): 12 min on 16 vCPUs (AMD EPYC)."]}}